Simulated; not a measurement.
{"formula": "Sr2CuAl", "space_group": "R3m", "property": "optical response and colour of a metal", "method": {"name": "r²SCAN+rVV10", "program": "dft", "known_error": "In our tests on 21 metals, its reflectance near 633 nm missed the measured one by 4 percentage points in the median, but by 19 to 28 in copper, TiN and AuAl₂, and in an earlier test by 38 in VN."}, "notes": ["The spectrum is that of independent particles, without local fields or spin–orbit coupling. The free electrons' damping isn't calculated, but taken as 0.1 eV. The transitions between bands are smeared by 0.1 eV, and their lifetimes, which would smooth peaks and dips, are left out.", "A reflectance is a flat surface's at normal incidence, and the colour is that of its mirror reflection in daylight. They and ε are means over polarisations. The film is free-standing and has that mean ε, and the sunlight is AM1.5G. The sphere is far smaller than the wavelength, and a value for a range is a mean over photon energy.", "r²SCAN+rVV10 puts the filled d bands of Cu too high, so any transitions from them begin too low, in a true metal by some tenths of an eV. These are the figures of the magnetic order that is given, and can change much with that order. The plasma energy and colour can be far off if the moments are false. Local fields would change ε most for light polarised perpendicular to its layers.", "The lowest plasmon is taken as the first energy at which ε₁ rises through zero with an ε₂ under 2, or under 5 if that zero is sharp. The strongest peak of energy loss can lie far higher. Over 8 eV ε₁ often grazes zero, so the plasmon can be many eV wide, and another zero could have counted. Its energy hasn't been tested against measurement."], "caution": "The crystal's structure or ground state is in some doubt; see the notes after the results.", "structure": {"cell": {"a": 4.396, "c": 24.184}, "sites": [["Sr", "3a", 0, 0, 0], ["Sr", "3a", 0, 0, 0.174], ["Cu", "3a", 0, 0, 0.4201], ["Al", "3a", 0, 0, 0.7536]], "relaxed_in": "r²SCAN+rVV10", "starting_structure": "a calculated one from the Alexandria database"}, "values": {"unscreened_plasma_energy_of_free_electrons_eV": 3.42, "least_unscreened_plasma_energy_over_polarisations_eV": 3.03, "polarisation_of_plasmon_and_onset": "across c", "lowest_plasmon_eV": 9.69, "interband_onset_eV": null, "reflectance_percent": {"450 nm": 59, "550 nm": 63, "633 nm": 70, "650 nm": 71}, "permittivity_at_633_nm": {"ε1": -9.7, "ε2": 5.7}, "interband_ε2": {"0.5 eV": 54, "0.75 eV": 51, "1 eV": 28, "1.25 eV": 20, "1.5 eV": 12, "2 eV": 5.2, "3 eV": 3.1, "5 eV": 2.8}, "plasmonic_quality_−ε1/ε2_at_633_nm": 1.7, "colour_CIELAB": {"L*": 84, "a*": 1, "b*": 5, "C*": 6}, "sunlight_absorbed_by_an_opaque_piece_percent": 32, "daylight_through_a_10_nm_film_percent": 58, "width_of_hyperbolic_range_eV": 0.0, "absorption_of_a_small_sphere_in_water_um2_per_um3": {"400 to 700 nm": 58, "700 to 1350 nm": 7.1}, "mean_interband_ε2_from_800_to_2500_nm": 32}, "ground_state": {"method": "r²SCAN+rVV10", "program": "dft", "energy_above_hull_meV_per_atom": 69, "magnetic_order": "ferromagnetic", "kind_of_order_is_decided_in_this_method": false}, "notes_on_the_results": {"notes": ["The free electrons' plasma energy is 3.42 eV (3.6 across c and 3.0 along c). The plasmon is given for light polarised across c, where the crystal conducts best. That polarisation's ε₁ first rises through zero at 4.06 eV, but with an ε₂ of 2.6 that is too damped to count as a plasmon. With such a loss a zero counts only if its width is under a fifth of its energy, and this one's width is 2.79 eV. The lowest zero that is sharp, or has little loss, is the plasmon at 9.69 eV.", "Up to 8 eV, the mean ε₂ of the transitions between bands has a local peak of 3.5 at 4.2 eV. For light polarised across c, the ε₂ of the transitions between bands is already over 1 at 0.3 eV, the lowest energy that is looked at, so no onset is given. A clear window, in which it stays under 1 just above the plasmon, is looked for only where the plasmon lies under 5 eV.", "At 633 nm, by axis, ε is −13 + 6.7i across c and −3.3 + 3.8i along c. Depending on the polarisation, it reflects 79% across c and 53% along c, a contrast of 26 points.", "Between 0.5 and 5 eV, a small sphere of it in water absorbs with its most prominent peak at 2.86 eV, where its cross-section for each volume is 147 μm² per μm³ and ε is −3.4 + 1.5i for the polarisation that absorbs most. The sphere's plasmon needs ε₁ near −3.5 and a small ε₂.", "From 5.08 eV to 5.73 eV, ε₁ is negative for one polarisation and positive for another, and that is the widest of several such stretches. But to count as hyperbolic it has to be larger in size than ε₂ in both, and no such range is 0.05 eV wide. Within that stretch it comes nearest at 5.16 eV, where ε is −0.18 + 2.7i across c and 0.41 + 2.3i along c.", "The remaining notes are on the crystal's structure and ground state.", "The magnetic order is undecided, since no order with opposed spins was tried. DFT often gives a metal weak moments that the real one lacks, so this one's may not be real."]}, "run_times": {"this_property": ["r²SCAN+rVV10 single point with independent-particle optics (4 atoms, 1,728 k-points, 69 bands, k·p interpolation between the k-points, spin-polarised): 81 s on 16 vCPUs (AMD EPYC)."]}}